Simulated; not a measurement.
{"material": "amorphous SiO₂/largely crystalline HfO₂ with an oxide layer of 50% Al and 50% Ba", "family": "dipole layers between amorphous silica and largely crystalline hafnia", "design": {"dopant": "Ba", "codopant": "Al", "share": 50}, "added_cations_1e14_per_cm2": {"Al": 3.63, "Ba": 3.63}, "method": "Learned potentials made this structure. NEP89 quenched the two films, and PET-MAD relaxed them, and then, with every mass set to 25 u, melted the middle of the stack at 5000 K, held it at 3200 K for 4.5 ps, cooled it to 1400 K in 9 ps and then to 100 K, and relaxed it. r²SCAN at 500 eV (PAW, Γ point, dipole correction) then relaxed it for up to 12 steps, towards 0.12 eV/Å. Atoms tagged 0 stayed where the potentials put them, and those tagged 2 moved as one body. The undoped stacks' and crystalline oxides' values were calculated beforehand in the DFT code, with the same PAW files. A threshold shift is the vacuum step of a blank, which is the same stack with a layer of HfO₂, less this stack's.", "check_against_measurements": "This method missed its check: for six elements, differences between mean shifts were 0.32 V off, where 0.25 was allowed and predicting no change gives 0.44. That supports a large change's direction, and not its size. The other quantities are unchecked. Measured with Al alone, in other stacks: +40 mV for each 10¹⁴/cm² (Suarez-Segovia et al., IEEE Electron Device Letters), and +0.12 V for 0.56 nm of its oxide (Zheng et al., IEEE Transactions on Electron Devices, 2022). No measured shift was compared for Ba.", "limits": "There is no silicon channel, gate metal or fixed charge, and the layer was put at the interface by hand. The potentials have no explicit long-range electrostatics. PET-MAD's energies favour large dipoles more than r²SCAN's do, so it probably exaggerates differences between layers. The slab's free faces can set its gap. The melt's height is fixed by an assumed volume for each oxide, which the added thickness mostly repeats.", "note": "This is one small glass. Its step scatters from glass to glass by 0.6 to 1.2 V, depending on the layer, so only the mean of many is a prediction. A state's shares are as the DFT code divides it among the atoms, and another division would give other shares.", "zero_of_the_shifts": "The blank only adds HfO₂ to HfO₂, which should shift nothing, yet its vacuum step lies 0.26 ± 0.05 V from that of the stack with no layer, for an unknown cause. So the zero of these shifts is unsure by about that much, and those from the blank were mostly more negative than the measured ones.", "threshold_shift_of_all_cells_V": {"mean": -0.695, "standard_error": 0.081, "cells": 128, "mean_from_the_stack_with_no_layer": -0.43}, "r2SCAN": {"vacuum_step_hafnia_less_silica_eV": -0.457, "slab_gap_eV": 2.609, "highest_filled_state_shares": {"O": 0.94, "Si": 0.01, "Hf": 0.03, "Al": 0.01, "Ba": 0.01}, "lowest_empty_state_shares": {"O": 0.53, "Si": 0.45, "Hf": 0.0, "Al": 0.0, "Ba": 0.02}, "threshold_shift_V": -1.187, "largest_force_left_eV_per_angstrom": 0.09, "dopants": {"Al": {"effective_coordination_number": 3.95, "oxygen_bond_angstrom": 1.784, "share_of_its_oxygens_on_Si": 0.27, "share_of_its_oxygens_on_Hf": 0.67}, "Ba": {"effective_coordination_number": 5.15, "oxygen_bond_angstrom": 2.648, "share_of_its_oxygens_on_Si": 0.6, "share_of_its_oxygens_on_Hf": 0.45}}, "Si_O_Si_bridges": 43, "oxygens_on_one_Si": 9, "O_O_bonds": 0}, "structure_from_the_learned_potentials": {"cell_angstrom": [10.5, 10.5, 29.0], "elements": "O Si Si O O Si Si O O Si O O Si O O O O O Si O O O O O O O O O Si O O Si O O O Si Si O O O Si O O O Si O O Si O O Si Si Si O Si O O O O Si O O Si Si Si O Si Si O O O O O O Hf O Hf Hf O O O O Hf Hf O Hf O O O O O O Hf Hf O O Hf Hf O O Hf O O Hf Hf O O O O Hf Hf O O Hf O O Hf O O O O O Hf O O Hf O Hf O Hf O O O O Hf O O O Hf O O O O Hf O O O O O Al Al Ba O Al O O O O Al Ba Ba Ba", "tags": "011101000001011010001111010101010000000011110111101000111001010111011001112211222121221112221211221122122221111211211122121212111222221211221121111111111111111111", "positions_angstrom": [[0.079, 10.281, 7.662], [5.765, 2.681, 13.462], [6.569, 5.094, 11.468], [0.944, 3.906, 9.867], [1.404, 2.57, 7.459], [6.588, 3.113, 9.168], [5.028, 10.358, 7.027], [2.867, 2.865, 5.348], [10.083, 4.404, 7.682], [9.795, 4.608, 6.071], [2.537, 8.238, 8.431], [7.864, 2.622, 10.059], [1.362, 2.436, 5.837], [8.58, 8.535, 12.053], [4.013, 0.199, 10.765], [9.0, 10.304, 5.503], [9.009, 6.314, 13.533], [5.268, 10.115, 8.606], [1.043, 3.939, 8.258], [8.203, 4.44, 5.72], [8.414, 9.496, 9.518], [6.909, 6.551, 11.942], [10.202, 2.58, 11.657], [0.424, 9.164, 9.953], [4.459, 1.349, 6.723], [8.464, 0.588, 11.624], [0.972, 0.906, 5.447], [4.268, 8.116, 10.293], [0.024, 10.211, 6.025], [1.635, 3.8, 12.703], [4.045, 9.175, 6.494], [4.133, 1.816, 10.866], [6.815, 3.069, 7.503], [0.403, 8.743, 5.504], [2.076, 5.134, 7.864], [9.358, 0.05, 8.715], [3.682, 5.298, 8.086], [0.218, 3.483, 5.31], [10.279, 6.094, 5.621], [7.656, 1.917, 5.384], [3.28, 6.83, 10.597], [1.671, 6.996, 10.304], [6.459, 4.062, 12.654], [2.583, 2.263, 10.776], [0.621, 7.326, 6.244], [3.88, 5.569, 9.707], [4.743, 2.19, 12.315], [4.967, 9.559, 10.116], [6.324, 9.533, 11.01], [2.228, 7.192, 6.033], [7.924, 9.643, 11.049], [4.264, 2.882, 6.194], [7.805, 0.562, 6.249], [8.265, 0.832, 7.794], [9.101, 1.817, 10.751], [5.212, 2.406, 9.721], [6.518, 4.675, 9.939], [6.435, 10.212, 6.244], [4.238, 3.925, 7.452], [2.917, 6.939, 13.77], [4.31, 6.599, 7.332], [3.343, 6.604, 12.17], [3.308, 7.849, 7.042], [1.299, 3.203, 11.305], [1.072, 8.003, 9.1], [10.017, 1.21, 9.61], [7.058, 3.302, 5.932], [7.94, 7.404, 13.069], [3.348, 8.539, 13.904], [5.545, 3.432, 5.315], [0.199, 7.421, 7.828], [6.98, 1.776, 13.949], [9.822, 7.252, 19.996], [9.939, 5.398, 18.057], [4.251, 3.791, 22.164], [0.369, 3.794, 23.638], [5.837, 8.977, 19.594], [3.497, 7.103, 18.175], [5.666, 5.546, 21.681], [3.137, 5.54, 21.876], [2.811, 0.289, 23.687], [7.05, 3.809, 19.722], [6.915, 2.04, 23.264], [0.696, 5.586, 19.537], [8.388, 5.541, 21.876], [6.916, 9.039, 23.265], [2.41, 2.385, 18.191], [4.28, 9.118, 18.353], [7.461, 5.548, 17.93], [8.06, 7.289, 23.688], [5.62, 3.794, 23.636], [5.664, 2.043, 21.679], [8.515, 3.828, 18.222], [1.666, 9.038, 23.266], [4.497, 3.662, 19.939], [9.733, 3.705, 19.989], [1.665, 5.54, 23.267], [4.252, 7.291, 22.165], [9.65, 9.134, 18.111], [7.054, 8.214, 17.119], [1.665, 2.04, 23.264], [0.37, 0.293, 23.638], [1.701, 0.146, 19.25], [9.503, 3.791, 22.164], [9.502, 7.292, 22.164], [0.369, 7.295, 23.64], [0.415, 2.044, 21.681], [7.077, 0.062, 19.459], [9.786, 0.391, 20.048], [8.709, 7.222, 17.877], [6.096, 5.636, 19.546], [3.138, 9.04, 21.876], [5.08, 3.063, 14.867], [6.478, 1.823, 16.115], [8.061, 0.289, 23.687], [3.78, 7.679, 16.349], [8.671, 0.423, 18.216], [0.211, 4.748, 15.26], [2.81, 7.287, 23.689], [3.137, 2.042, 21.875], [7.1, 7.42, 19.629], [8.387, 9.041, 21.876], [3.363, 0.481, 18.066], [2.811, 3.79, 23.69], [1.726, 7.535, 19.175], [9.501, 0.291, 22.163], [4.531, 0.485, 20.038], [5.904, 2.017, 19.538], [7.383, 2.03, 18.08], [4.251, 0.291, 22.163], [5.619, 0.295, 23.637], [0.416, 5.545, 21.682], [8.388, 2.042, 21.874], [5.619, 7.294, 23.64], [0.478, 9.044, 19.613], [0.416, 9.044, 21.68], [2.83, 10.433, 16.271], [4.986, 1.749, 17.647], [6.916, 5.54, 23.266], [5.666, 9.044, 21.682], [4.54, 7.199, 20.051], [1.709, 3.821, 20.128], [8.061, 3.79, 23.689], [0.703, 2.091, 19.551], [4.858, 5.603, 18.0], [7.877, 0.231, 16.246], [9.512, 7.254, 16.089], [3.64, 5.754, 14.537], [5.437, 10.082, 15.506], [10.342, 6.367, 14.833], [3.863, 9.228, 15.496], [2.449, 3.686, 15.288], [7.133, 8.128, 14.247], [3.038, 3.854, 18.97], [2.347, 5.3, 18.212], [7.658, 3.456, 16.148], [1.262, 7.059, 13.918], [9.933, 2.047, 17.949], [6.961, 9.238, 15.707], [1.113, 9.181, 12.322], [9.338, 3.177, 14.189], [5.971, 5.838, 15.709]]}, "structure_after_r2SCAN": {"cell_angstrom": [10.5, 10.5, 29.0], "elements": "O Si Si O O Si Si O O Si O O Si O O O O O Si O O O O O O O O O Si O O Si O O O Si Si O O O Si O O O Si O O Si O O Si Si Si O Si O O O O Si O O Si Si Si O Si Si O O O O O O Hf O Hf Hf O O O O Hf Hf O Hf O O O O O O Hf Hf O O Hf Hf O O Hf O O Hf Hf O O O O Hf Hf O O Hf O O Hf O O O O O Hf O O Hf O Hf O Hf O O O O Hf O O O Hf O O O O Hf O O O O O Al Al Ba O Al O O O O Al Ba Ba Ba", "tags": "011101000001011010001111010101010000000011110111101000111001010111011001112211222121221112221211221122122221111211211122121212111222221211221121111111111111111111", "positions_angstrom": [[0.079, 10.281, 7.662], [5.71, 2.768, 13.191], [6.436, 5.21, 11.245], [0.905, 3.961, 9.857], [1.404, 2.57, 7.459], [6.561, 3.114, 9.139], [5.028, 10.358, 7.027], [2.867, 2.865, 5.348], [10.083, 4.404, 7.682], [9.795, 4.608, 6.071], [2.537, 8.238, 8.431], [7.822, 2.65, 10.067], [1.362, 2.436, 5.837], [8.586, 8.573, 11.958], [3.931, 0.168, 10.693], [9.0, 10.304, 5.503], [8.928, 6.241, 13.211], [5.268, 10.115, 8.606], [1.043, 3.939, 8.258], [8.203, 4.44, 5.72], [8.371, 9.508, 9.474], [6.842, 6.65, 11.709], [10.194, 2.602, 11.62], [0.374, 9.171, 9.923], [4.459, 1.349, 6.723], [8.486, 0.597, 11.581], [0.972, 0.906, 5.447], [4.295, 8.089, 10.283], [0.024, 10.211, 6.025], [1.747, 3.655, 12.637], [4.045, 9.175, 6.494], [4.054, 1.787, 10.739], [6.815, 3.069, 7.503], [0.403, 8.743, 5.504], [2.076, 5.134, 7.864], [9.358, 0.05, 8.715], [3.682, 5.298, 8.086], [0.218, 3.483, 5.31], [10.279, 6.094, 5.621], [7.656, 1.917, 5.384], [3.286, 6.821, 10.58], [1.68, 7.033, 10.318], [6.136, 4.225, 12.418], [2.516, 2.235, 10.566], [0.621, 7.326, 6.244], [3.884, 5.559, 9.691], [4.608, 2.159, 12.198], [4.941, 9.556, 10.106], [6.295, 9.591, 11.006], [2.228, 7.192, 6.033], [7.894, 9.688, 11.001], [4.264, 2.882, 6.194], [7.805, 0.562, 6.249], [8.265, 0.832, 7.794], [9.078, 1.857, 10.726], [5.188, 2.38, 9.653], [6.491, 4.709, 9.74], [6.435, 10.212, 6.244], [4.238, 3.925, 7.452], [2.831, 6.871, 13.633], [4.31, 6.599, 7.332], [3.413, 6.447, 12.116], [3.308, 7.849, 7.042], [1.294, 3.168, 11.234], [1.068, 8.015, 9.104], [9.99, 1.247, 9.578], [7.058, 3.302, 5.932], [7.9, 7.39, 12.861], [3.219, 8.489, 13.704], [5.545, 3.432, 5.315], [0.199, 7.421, 7.828], [7.026, 1.939, 13.518], [10.046, 7.325, 19.482], [10.073, 5.495, 17.621], [4.485, 3.825, 21.639], [0.603, 3.828, 23.114], [6.114, 8.977, 19.007], [3.734, 7.11, 17.657], [5.9, 5.58, 21.157], [3.371, 5.575, 21.351], [3.045, 0.324, 23.162], [7.287, 3.835, 19.18], [7.149, 2.074, 22.74], [0.913, 5.627, 19.032], [8.622, 5.575, 21.352], [7.15, 9.073, 22.74], [2.617, 2.449, 17.713], [4.409, 9.147, 17.96], [7.594, 5.626, 17.39], [8.294, 7.323, 23.164], [5.854, 3.828, 23.112], [5.898, 2.078, 21.154], [8.683, 3.887, 17.647], [1.9, 9.072, 22.741], [4.728, 3.709, 19.46], [9.961, 3.716, 19.425], [1.9, 5.574, 22.742], [4.486, 7.325, 21.641], [9.933, 9.166, 17.577], [7.227, 8.648, 17.043], [1.899, 2.074, 22.74], [0.604, 0.328, 23.113], [1.914, 0.229, 18.828], [9.737, 3.825, 21.64], [9.736, 7.326, 21.64], [0.603, 7.329, 23.116], [0.649, 2.079, 21.156], [7.293, 0.127, 19.067], [9.988, 0.436, 19.508], [8.87, 7.272, 17.553], [6.266, 5.604, 19.047], [3.372, 9.074, 21.352], [5.103, 3.062, 14.653], [6.561, 1.813, 15.706], [8.295, 0.324, 23.162], [4.435, 7.743, 15.924], [8.856, 0.403, 17.744], [0.027, 4.567, 15.002], [3.044, 7.322, 23.164], [3.371, 2.076, 21.351], [7.327, 7.36, 19.225], [8.621, 9.075, 21.352], [3.562, 0.512, 17.675], [3.046, 3.824, 23.165], [1.943, 7.582, 18.608], [9.735, 0.326, 21.639], [4.738, 0.542, 19.532], [6.15, 2.022, 19.071], [7.592, 2.015, 17.591], [4.485, 0.326, 21.639], [5.853, 0.329, 23.112], [0.651, 5.579, 21.157], [8.622, 2.076, 21.35], [5.853, 7.328, 23.115], [0.735, 9.098, 19.094], [0.65, 9.078, 21.156], [2.967, 10.39, 15.902], [5.162, 1.786, 17.227], [7.15, 5.574, 22.741], [5.9, 9.078, 21.157], [4.764, 7.189, 19.482], [1.942, 3.884, 19.627], [8.296, 3.824, 23.164], [0.896, 2.168, 19.027], [4.967, 5.481, 17.524], [8.104, 0.3, 15.68], [9.438, 7.258, 15.663], [3.482, 5.773, 14.558], [5.595, 10.239, 15.104], [10.216, 6.182, 14.512], [4.065, 9.263, 15.115], [2.423, 3.673, 15.158], [7.102, 8.087, 14.065], [3.283, 3.933, 18.474], [2.492, 5.33, 17.677], [7.764, 3.474, 15.715], [1.174, 6.922, 13.675], [10.135, 2.04, 17.358], [7.066, 9.314, 15.407], [0.923, 9.154, 12.363], [9.607, 2.509, 14.271], [6.066, 5.695, 15.226]]}, "run_times": ["melt and quench of 2 cells with the learned potential PET-MAD, 64 runs (162 atoms): 2,515 to 5,271 s each on 4 vCPUs (AMD EPYC, Intel Xeon).", "r²SCAN relaxation, 128 runs (162 atoms): 84 to 915 s each on 16 vCPUs (AMD EPYC, Intel Xeon).", "HSE06 single point, 4 runs (162 atoms): 379 to 1,149 s each on 16 vCPUs (AMD EPYC, Intel Xeon)."]}